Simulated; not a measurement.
{"property": "capture of carriers at a defect's level", "host": "wurtzite AlN", "formula": "AlN", "space_group": "P6_3mc", "defect": "Zn on a site of Al", "symbol": "Zn_Al", "level": "(+1/0)", "series": ["Capture at the levels of Zn_Al in wurtzite AlN", "Capture at the (+1/0) level of Zn_Al in wurtzite AlN, alone and with a neighbouring defect", "Capture at the (+1/0) level of defects on a site of Al in wurtzite AlN", "Capture at the (+1/0) level of Zn on a cation's site, in several hosts"], "method": "Every value is calculated by DFT, and not measured, in our plane-wave PAW DFT code. Each is under its method's name: the screened hybrid HSE06; DD-r²SCAN, which is r²SCAN with a share of 1/ε∞ = 0.236 of unscreened exact exchange; the middle-range hybrid HISS; or plain r²SCAN, whose gap is too narrow. The cell has 160 sites, on r²SCAN's lattice, with one mean-value k-point and smooth cutoffs centred on 480 eV (HSE06 and HISS) and 510 eV (DD-r²SCAN and r²SCAN). Each charge's start came from a search of many sites, shapes and spins in r²SCAN and HSE06, on an earlier build. HSE06 relaxed those starts. To find two states that a downhill path joins, one charge's structure is then given the other charge and relaxed. Each method relaxed both states at those spins, and followed each along the line through the minima, with closed shells kept unpolarised. Lower electronic states were searched for at both minima's structures, and not at the other points. The points take a looser SCF tolerance than the default, which moved a test's energy by under 0.2 meV. Where the carrier leaves its orbital on the defect, the difference of the two curves is extended as a straight line. Levels have Kumagai and Oba's correction (Phys. Rev. B 89, 195205), and count from that method's own band edges. The ions beyond the cell are added, as a second vibration that a point charge displaces, to the relaxation energies, Huang–Rhys factors, light, barriers and cross-sections. Cross-sections follow Alkauskas, Yan and Van de Walle (Phys. Rev. B 90, 075202), on each method's anharmonic curves. All take HSE06's electron–phonon coupling with the bands within 26 meV of the edge, uncorrected for the cell's charge, and a point charge's Sommerfeld factor at HSE06's harmonic mean mass. That analysis is by our own code. There is no spin–orbit coupling, dispersion term, vibrational entropy or narrowing of the gap by vibrations.", "lab_check": {"result": "This kind missed most of the marks that were set before it was compared with measurements. Only its levels passed. The figures are HSE06's, mostly for Si, Ge and GaN, and no gate oxide or silicon nitride was checked.", "levels": "Passed in HSE06 and DD-r²SCAN, and missed in the other two. 55 of 57 were found, and missed by 0.13 eV on average (10% of the gap), and by up to 0.67. DD-r²SCAN's missed by 0.13, HISS's by 0.18 and r²SCAN's by 0.28. Differences within a host missed by 0.14 eV, which is 90% of their mean size, though those over 0.2 eV had the right sign in 93% of pairs. The only three in oxides (Ga₂O₃ and ZnO) were all about 0.4 eV too shallow (34 to 71% of their depth). HSE06's gaps of GaN and AlN are 8% too narrow, and the other hybrids' 5 to 16% too wide. Oxides' gaps may be further off.", "relaxation_energies": "Missed. 20 were too large by 0.17 eV on average (53% of the measured mean), as an offset and not a factor, and the other hybrids' were larger still. In GaN about 0.07 eV of that comes from how the measured ones are defined. Changes within a host were good to 28%, and those over 0.1 eV had the right sign in 96% of pairs. Ten phonon energies were 37% too low, largely as they leave out the ions beyond the cell.", "light": "Missed. All 16 energies were too low, by 0.45 eV on average (17%; DD-r²SCAN's missed by 12% and HISS's by 11%) and by up to 1.3 in ZnO, though changes over 0.2 eV within a host all had the right sign. Ten widths in GaN were within 11% on average, but their order was unreliable.", "cross_sections": "Missed badly. 30 of 44 got a value. The 16 that release under three times their relaxation energy were off by a median factor of 10, and by up to 10⁵. The other 14 were off by a median factor of about 6,000, and by up to 10¹⁰ or more, nearly all too low, as were all 7 at attractive centres.", "barriers": "Missed. The cross-sections' own had a value for only 11, which missed by 0.02 eV on average, or as much as their size. Of the 16 classical barriers on the curves, 8 were under 0.1 eV, and the rest were 0.12 to 2.3 eV. So a high barrier or a small cross-section here doesn't show that the real capture is slow."}, "known_error": "A random sample, of 69 levels of 25 defects, was repeated in HSE06 in a cell about twice as large, at one k-point. In gaps over 2 eV the levels moved by 0.3% of the gap on average, the relaxation energies by 1.5% of their mean and the barriers by 5% of theirs. In narrower gaps those were 1.3%, 7% and 27%, the last mostly in a few cases. Cross-sections typically moved under twofold, but at worst by over 10⁵ (in Ge). By the later, fuller set of those repeats, about one in nine distances between the minima, and one in seven Huang–Rhys factors, moved by 10% or more. Searching 26 crossings in all coordinates changed their barriers by about 20% of their mean, and lowered 5 by over 0.1 eV. In a small cell, VASP's HSE06 repeated 172 sums of the two relaxation energies to 0.3% of their mean in the wider gaps, and to 0.5% in the narrower. In one more it ended in another electronic state, and was 55% higher. A barrier that rests on an extended curve is rough. Searching 61 defects again, with three times the random moves, found a lower state at 7 of their 183 stable charges (4%).", "definitions": "Q is the mass-weighted distance along the straight line from the higher charge's minimum (x = 0) to the lower's (x = 1). A charge's relaxation energy is its energy at the other's structure above its own minimum. Its phonon energy is from the cell's curvature along Q about that minimum, and its Huang–Rhys factor counts the phonons in its relaxation. A barrier on the curves is the least classical energy at which the two states meet, with the carrier at its band's edge. Tunnelling or a crossing off the line can make a real activation energy far lower, and a repulsive centre's field adds to it. Marcus's is (released − λ)²/4λ, for the mean relaxation energy λ, where the two are within twofold. A capture is inverted if it releases more than the final charge's relaxation energy. Light's energies are vertical ones, between the level and that band's edge. They're given where they lie in the gap and both charges keep the carrier on the defect, and don't show that it glows. A width is at half height, for a Gaussian. It takes one vibration along the line for all those in the cell, and so is narrower than they would give wherever soft and stiff ones both take part. A cross-section is for direct capture by many phonons alone, into one final structure, and is the coefficient over √(3kT/m), with the density-of-states mass. It leaves out capture through excited or hydrogen-like states, other vibrations, Auger capture and light, so a real one can be far larger. The carrier is taken to be in its band, though many oxides trap holes by themselves. A host's atom between the sites, with an empty site beside it, has sometimes just swung aside by about 1 Å, with its bonds whole. A small v is a vacancy.", "notes_with_values_in_HSE06_unless_they_name_another_method": ["Some of these results are doubtful; see the notes after them."], "band_gap_eV": {"HSE06": 5.59, "DD-r²SCAN": 6.65, "HISS": 6.62, "r²SCAN": 4.91}, "level_above_valence_band_eV": {"HSE06": 0.13, "DD-r²SCAN": 0.56, "HISS": 0.42, "r²SCAN": -0.14}, "distance_between_the_minima_u½Å": {"HSE06": 1.29, "DD-r²SCAN": 1.53, "HISS": 1.74, "r²SCAN": 0.85}, "longest_move_of_an_atom_Å": {"HSE06": 0.12, "DD-r²SCAN": 0.15, "HISS": 0.18, "r²SCAN": 0.07}, "part_of_each_relaxation_energy_from_ions_beyond_the_cell_eV": 0.2, "states": [{"charge": 1, "net_spin_μB": 2, "structure_in_HSE06": "One Zn lies on a 4-fold site of Al, with 4 N at 1.91 to 2.15 Å.", "relaxation_is_a_rough_one_from_an_extended_curve_in": "r²SCAN", "relaxation_energy_eV": {"HSE06": 0.47, "DD-r²SCAN": 0.57, "HISS": 0.67, "r²SCAN": 0.32}, "phonon_energy_meV": {"HSE06": 38, "DD-r²SCAN": 37, "HISS": 36, "r²SCAN": 39}, "Huang_Rhys_factor": {"HSE06": 9.0, "DD-r²SCAN": 12.0, "HISS": 15.0, "r²SCAN": 4.9}}, {"charge": 0, "net_spin_μB": 1, "structure_in_HSE06": "One Zn lies on a 4-fold site of Al, with 4 N at 1.96 to 2.23 Å.", "relaxation_energy_eV": {"HSE06": 0.58, "DD-r²SCAN": 0.74, "HISS": 0.89, "r²SCAN": 0.38}, "phonon_energy_meV": {"HSE06": 48, "DD-r²SCAN": 48, "HISS": 48, "r²SCAN": 48}, "Huang_Rhys_factor": {"HSE06": 9.8, "DD-r²SCAN": 13.0, "HISS": 16.0, "r²SCAN": 5.5}}], "electron_capture": {"reaction": "Zn_Al(+1) + e⁻ → Zn_Al(0)", "centre": "attractive", "energy_released_eV": {"HSE06": 5.47, "DD-r²SCAN": 6.08, "HISS": 6.2, "r²SCAN": 5.05}, "barrier_rests_on_an_extended_curve_in": "HSE06, DD-r²SCAN, HISS and r²SCAN", "barrier_on_the_curves_eV": {"HSE06": "over 2.5", "DD-r²SCAN": "over 2.5", "HISS": "over 2.5", "r²SCAN": "over 2.5"}, "Marcus's_barrier_eV": {"HSE06": "over 2.5", "DD-r²SCAN": "over 2.5", "HISS": "over 2.5", "r²SCAN": "over 2.5"}, "emitted_light_eV": {"HSE06": 4.88, "DD-r²SCAN": 5.34, "HISS": 5.3, "r²SCAN": 4.66}, "its_width_at_0_K_eV": {"HSE06": 0.44, "DD-r²SCAN": 0.49, "HISS": 0.53, "r²SCAN": 0.41}, "doubts_on_the_cross_section": "In HSE06 the capture releases over three times its relaxation energy, where one vibration gives far too little, and other routes usually take over. An attractive centre often captures much faster through its hydrogen-like states.", "direct_multiphonon_cross_section_at_300_K_cm²": {"HSE06": "under 1e-24", "DD-r²SCAN": "under 1e-24", "HISS": "under 1e-24", "r²SCAN": "under 1e-24"}, "in_HSE06": {"coupling_eV_per_u½Å": 0.013, "coupling_taken_at": "Zn_Al(0)", "Sommerfeld_factor_at_300_K": 11.0}}, "hole_capture": {"reaction": "Zn_Al(0) + h⁺ → Zn_Al(+1)", "centre": "neutral", "energy_released_eV": {"HSE06": 0.13, "DD-r²SCAN": 0.56, "HISS": 0.42, "r²SCAN": -0.14}, "barrier_on_the_curves_eV": {"HSE06": 0.08, "DD-r²SCAN": 0.0, "HISS": 0.03}, "Marcus's_barrier_eV": {"HSE06": 0.08, "DD-r²SCAN": 0.0, "HISS": 0.04, "r²SCAN": 0.17}, "absorbed_light_that_frees_the_carrier_eV": {"HSE06": 0.71, "DD-r²SCAN": 1.31, "HISS": 1.31, "r²SCAN": 0.24}, "direct_multiphonon_cross_section_at_300_K_cm²": {"HSE06": 3.8e-17, "DD-r²SCAN": 6.7e-16, "HISS": 3.2e-16, "r²SCAN": 8.7e-20}, "its_range_among_the_hybrids_in_decades": 1.2, "in_HSE06": {"coupling_eV_per_u½Å": 0.0088, "coupling_taken_at": "Zn_Al(+1)", "Sommerfeld_factor_at_300_K": 1.0, "coefficient_at_300_K_cm³_per_s": 3.5e-10, "cross_section_cm²": {"150 K": 4.1e-17, "450 K": 4.2e-17}, "its_activation_energy_near_300_K_eV": 0.0}}, "agreement_between_methods": {"the_level_lies": {"in the gap's lower half": "HSE06, DD-r²SCAN and HISS", "outside the gap": "r²SCAN"}, "the_lower_barrier_on_the_curves_is": {"the hole's": "HSE06, DD-r²SCAN, HISS and r²SCAN"}, "the_electron's_capture_is": {"inverted": "HSE06, DD-r²SCAN, HISS and r²SCAN"}, "the_hole's_capture_is": {"not inverted": "HSE06, DD-r²SCAN, HISS and r²SCAN"}, "range_of_λ_among_the_hybrids_as_percent_of_its_mean": 39}, "atoms_in_HSE06": {"orbital_that_takes_the_carrier": "By Löwdin's projections at x = 0.5 and one k-point, which can make like atoms differ, it has 37% on N3 (mostly p), 14% on N2 (mostly p), 10% on N1 (mostly p), 6% on Zn1 (mostly d) and 5% on N5 (mostly p), and 6% on the half of the atoms that is furthest from the defect.", "bonds_and_near_distances_that_change_most_Å_from_+1_to_0": ["N3–Zn1 2.118 → 1.964", "N4–Zn1 2.152 → 2.230", "N3–Al2 1.906 → 1.852", "Al3–N3 1.905 → 1.852", "N1–Zn1 1.915 → 1.966", "Al1–N3 1.932 → 1.886"], "columns": "atom | place at x = 0, in Å from the defect's middle | move to x = 1, in Å | moments at x = 0 and 1, in μB | Bader charges likewise", "nearest_atoms": ["Zn1 | 0.00 0.00 0.00 | -0.10 -0.06 -0.04 | 0.15 0.07 | 1.12 1.11", "N1 | -0.13 1.84 -0.50 | 0.03 0.01 0.01 | 0.14 0.05 | -2.17 -2.27", "N2 | 1.53 -1.04 -0.50 | 0.02 0.02 0.01 | 0.16 0.04 | -2.15 -2.27", "N3 | -1.77 -1.03 -0.53 | 0.02 0.01 0.04 | 0.49 0.04 | -1.88 -2.27", "N4 | -0.10 -0.06 2.15 | 0.00 0.00 0.04 | 0.50 0.54 | -1.88 -1.87", "Al1 | -1.65 -0.96 -2.46 | -0.01 0.00 0.08 | 0.02 0.01 | 2.48 2.48", "Al2 | -3.25 -0.02 0.13 | 0.03 -0.04 -0.03 | 0.02 0.00 | 2.48 2.48", "Al3 | -1.64 -2.81 0.12 | -0.02 0.05 -0.02 | 0.02 0.00 | 2.48 2.48", "N5 | -4.75 -0.96 -0.49 | -0.02 0.00 0.01 | 0.05 0.00 | -2.45 -2.48"]}, "curves_in_HSE06": {"columns": "x | Q in u½Å | the cell's energy in eV above its own minimum, of Zn_Al(+1) | of Zn_Al(0). Brackets mark a point that the curve leaves out, as one charge's electrons are changing their state there or before it, and a dash one that wasn't obtained.", "points": ["-3.04 | -3.92 | 2.594 | –", "-2.22 | -2.87 | 1.396 | –", "-1.45 | -1.87 | 0.599 | –", "-0.71 | -0.91 | 0.142 | (0.768)", "0.00 | 0.00 | 0.000 | 0.383", "0.25 | 0.32 | 0.018 | 0.231", "0.50 | 0.65 | 0.071 | 0.107", "0.75 | 0.97 | 0.157 | 0.028", "1.00 | 1.29 | 0.272 | 0.000", "1.57 | 2.02 | (0.524) | 0.156", "2.10 | 2.71 | – | 0.622", "2.62 | 3.38 | – | 1.425", "3.13 | 4.04 | – | 2.631"]}, "host_crystal": {"primitive_cell_Å": ["3.1071 0.0000 0.0000", "-1.5536 2.6908 0.0000", "0.0000 0.0000 4.9789"], "supercell_matrix": [[-4, 0, 0], [1, -2, 2], [2, 5, 0]], "nearest_image_Å": 12.4, "means_over_directions_in_r²SCAN": {"optical_permittivity": 4.24, "static_permittivity": 8.23, "mean_longitudinal_optical_phonon_meV": 113}, "masses_of_one_band_and_valley_in_HSE06": {"electron": {"density_of_states": 0.3, "harmonic_mean": 0.3}, "hole": {"density_of_states": 1.6, "harmonic_mean": 0.64}}}, "notes_on_the_results": {"notes_with_values_in_HSE06_unless_they_name_another_method": ["In r²SCAN the level lies outside the gap, so one of the two charges would give up its carrier to a band."]}, "run_times": ["HSE06 relaxation and search for lower electronic states in our DFT code, 3 runs (160 atoms): 16 to 21 s each on one H100.", "HSE06 in our DFT code: both charges' relaxations, the points of both curves, and the searches for lower electronic states (160 atoms): 190 s on one H100.", "HSE06 relaxation of the perfect supercell, and band edges in the primitive cell, in our DFT code (160 atoms): 16 s on one H200.", "HSE06 electron–phonon couplings with the band edges in our DFT code (160 atoms): 117 s on one H100.", "DD-r²SCAN in our DFT code: both charges' relaxations, the points of both curves, and the searches for lower electronic states (160 atoms): 205 s on one H100.", "DD-r²SCAN relaxation of the perfect supercell, and band edges in the primitive cell, in our DFT code (160 atoms): 17 s on one H200.", "HISS in our DFT code: both charges' relaxations, the points of both curves, and the searches for lower electronic states (160 atoms): 185 s on one H100.", "HISS relaxation of the perfect supercell, and band edges in the primitive cell, in our DFT code (160 atoms): 34 s on one H200.", "r²SCAN in our DFT code: both charges' relaxations, the points of both curves, and the searches for lower electronic states (160 atoms): 686 s on 32 vCPUs (AMD EPYC).", "r²SCAN relaxation of the perfect supercell, and band edges in the primitive cell, in our DFT code (160 atoms): 12 s on one H200."]}